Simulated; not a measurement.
{"formula": "PbIn2UBr8", "space_group": "P-1", "property": "magnetic ground state among collinear orders", "method": {"name": "r²SCAN+U (U = 1 eV on uranium)", "program": "dft", "known_error": "On oxides and halides of Ce and uranium we have tested it on only two measured magnets, which are too few to give its error."}, "notes": ["The moments are spins alone, and a site's is that within a sphere whose radius is about 0.4 of its atom's shortest bond.", "A label such as Br1 counts that element's sites, in the structure's order.", "The values with spin–orbit coupling rest on a further run, with no atom moved and the spins started along c. All the others leave it out. A small change in an actinide's spin doesn't show that the coupling matters little.", "The moments on uranium are the spins alone, without the orbital moment, which opposes the spin and is usually as large or larger. The real moments on uranium, and their order, may be quite different, or they may vanish.", "In our tests on UO₂, CeO₂ and CeF₃, the gap in r²SCAN+U was about 1 to 3 eV too narrow (against the measured gaps in Chen and Kaltsoyannis, J. Phys. Chem. C 126, 11426, 2022; Lukens et al., Chemical Science, 2023; and Itoh et al., Journal of Luminescence, 2009)."], "caution": "Some of these results are doubtful; see the notes after them.", "values": {"magnetic_order": "ferromagnetic", "kind_of_order_is_decided_in_this_method": false, "net_moment_μB_per_formula_unit": 2.0, "magnetisation_T": 0.05, "site_moments_μB": {"U": 1.97, "Br1": -0.05}, "with_spin_orbit": {"sizes_of_spin_moments_μB": {"U": 1.84}, "net_spin_moment_μB_per_formula_unit": 1.9}, "without_it_on_the_same_k_points": {"sizes_of_spin_moments_μB": {"U": 1.97}, "net_spin_moment_μB_per_formula_unit": 2.0}, "list_of_orders": [{"order": "spins opposed in all of the U–U pairs at 7.28 Å, none at 7.98 Å and all at 8.85 Å", "energy_meV_per_magnetic_atom": -1.8}, {"order": "spins opposed in none of the U–U pairs at 7.28 Å, all at 7.98 Å and all at 8.85 Å", "energy_meV_per_magnetic_atom": -1.7}, {"order": "spins opposed in none of the U–U pairs at 7.28 Å, none at 7.98 Å and all at 8.85 Å", "energy_meV_per_magnetic_atom": -0.9}, {"order": "spins opposed in all of the U–U pairs at 7.28 Å, none at 7.98 Å and none at 8.85 Å", "energy_meV_per_magnetic_atom": -0.7}, {"order": "parallel spins", "energy_meV_per_magnetic_atom": 0}]}, "structure": {"cell": {"a": 7.279, "b": 7.974, "c": 8.861, "alpha": 75.4, "beta": 73.37, "gamma": 74.83}, "sites": [["Pb", "1a", 0, 0, 0], ["In", "2i", 0.4393, 0.38, 0.2684], ["U", "1b", 0, 0, 0.5], ["Br", "2i", 0.17, 0.6484, 0.5546], ["Br", "2i", 0.2224, 0.6262, 0.0245], ["Br", "2i", 0.2519, 0.0713, 0.6562], ["Br", "2i", 0.2597, 0.062, 0.1916]], "relaxed_in": "r²SCAN+U (U = 1 eV on uranium)", "starting_structure": "a calculated one from the Alexandria database"}, "ground_state": {"method": "r²SCAN+U", "program": "dft", "energy_above_hull_meV_per_atom": 61}, "notes_on_the_results": {"notes": ["By their coarse meshes of k-points, the list's energies can be several meV off.", "The crystal's relaxation moved far from the starting structure.", "The crystal's relaxation began in space group P2/m with 12 atoms in the primitive cell, and didn't keep that symmetry.", "The magnetic order is undecided, since the lowest states are too close to rank with confidence. One of them has opposed spins and no net moment, and the values are for another. The spins lie 7.3 Å or more apart and hardly couple, so they would be paramagnetic at all but the lowest temperatures.", "This is the lowest state found from 13 collinear starts. The list's distances and energies, per U, are from rougher runs with fewer k-points, on the structure relaxed from parallel spins. With the two compared states relaxed and with the full k-points, the best other state lies within 0.1 meV per U of it. The list leaves out further states, from −0.6 up.", "The electrons with a U may settle in several states, and this is the lowest that a search found in this cell. The orbitals with a U have less symmetry than the starting structure, and the atoms were free to follow. An order of f orbitals can distort a crystal far more here than it really does."]}}